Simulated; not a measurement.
{"formula": "AgAuTeSe3", "space_group": "P2_1/m", "property": "Seebeck coefficient against doping and temperature", "of": {"carriers": "holes"}, "method": {"name": "Boltzmann equation at a constant relaxation time, on HSE06's bands with spin–orbit coupling, as our own script fitted them to its levels and r²SCAN's", "program": "The DFT code and BoltzTraP2 26.3.1", "known_error": "In our tests on five undoped semimetals at 300 K, it had the wrong sign in two, and missed the measured coefficients by 8 to 79 μV/K, while it gave another, Fe₂VAl, a false gap of about 1 eV. In later tests with the DFT code on ScAs and WSi₂, whose bands overlap by over 1 eV, it had the right signs, and missed their small coefficients by up to 7 μV/K. In our tests on 16 doped crystals with gaps under 1 eV in r²SCAN, it missed 66 measured coefficients by 20 μV/K in the median, and nine in ten by under 70."}, "notes": ["BoltzTraP2 interpolated the bands from 245 k-points that symmetry leaves distinct, and misses further points near the edges by about 2 meV.", "Each mass is that of one parabolic band with as many holes and the same conductivity or Seebeck coefficient. Those are of the holes alone, and count the undoped crystal's own among them.", "The values without an axis are for grains of all orientations side by side. In so low a symmetry the axes are the conductivity's principal ones, which are found anew at each doping and temperature.", "While one sign of carrier conducts, the coefficient depends on how the relaxation time changes with energy, and not on its length. The second set of values has scattering in proportion to the density of states, which in doped crystals missed measurements by more, nearly always falling short, and sometimes had the wrong sign.", "The highest power factor is sought among the dopings of 10¹⁷ to 10²¹ per cm³ that give the coefficient the carriers' own sign, and leave the Fermi level within 0.5 eV of the gap.", "Doping only moves the Fermi level in the static crystal's bands, which is crude at 10²¹ per cm³. Phonon drag and polarons are left out, and whether the crystal can be so doped or so heated isn't calculated.", "The remaining notes are on the crystal's structure and ground state.", "r²SCAN+rVV10 puts Cu's and Ag's filled d levels too high, so such a compound's gap is typically 0.6 to 1.1 eV too narrow, and can close."], "caution": "Some of these results are doubtful; see the notes after them.", "structure": {"cell": {"a": 4.437, "b": 7.856, "c": 8.646, "beta": 96.69}, "sites": [["Ag", "2e", 0.4893, 0.25, 0.6482], ["Au", "2a", 0, 0, 0], ["Te", "2e", 0.3828, 0.25, 0.9502], ["Se", "2e", 0.3977, 0.25, 0.35], ["Se", "4f", 0.0628, 0.0102, 0.2923]], "relaxed_in": "r²SCAN+rVV10", "starting_structure": "a calculated one, made by putting other elements into a structure from the Materials Project or the Crystallography Open Database and relaxing it with the learned potential PET-OMat"}, "values": {"net_doping_per_cm3": [1e+18, 1e+19, 1e+20, 1e+21], "seebeck_coefficient_microvolt_per_K": {"300 K": [393, 212, 78, 25], "600 K": [127, 290, 139, 52], "900 K": [23, 162, 186, 76]}, "seebeck_coefficient_with_scattering_by_density_of_states_microvolt_per_K": {"300 K": [316, 141, 42, -21], "600 K": [62, 213, 82, -23], "900 K": [8, 104, 113, -14]}, "seebeck_coefficient_by_axis_microvolt_per_K": {"best conducting": {"300 K": [387, 203, 73, 28], "600 K": [292, 293, 134, 57], "900 K": [-139, 245, 184, 82]}, "second": {"300 K": [402, 221, 80, 23], "600 K": [-29, 299, 140, 47], "900 K": [163, 128, 184, 69]}, "third": {"300 K": [396, 222, 87, 23], "600 K": [96, 266, 152, 49], "900 K": [80, 69, 191, 75]}}, "conductivity_over_relaxation_time_1e18_per_ohm_m_s": {"300 K": [0.081, 0.79, 7.5, 47], "600 K": [0.24, 0.78, 7.1, 45], "900 K": [1.1, 1.3, 6.5, 41]}, "conductivity_over_relaxation_time_by_axis_1e18_per_ohm_m_s": {"best conducting": {"300 K": [0.13, 1.3, 11, 65], "600 K": [0.28, 1.1, 10, 63], "900 K": [1.3, 1.6, 9.1, 58]}, "second": {"300 K": [0.075, 0.76, 7.9, 46], "600 K": [0.26, 0.78, 7.4, 44], "900 K": [1.1, 1.3, 6.7, 40]}, "third": {"300 K": [0.036, 0.36, 3.9, 30], "600 K": [0.18, 0.41, 3.8, 28], "900 K": [0.81, 0.93, 3.7, 26]}}, "undoped_seebeck_coefficient_microvolt_per_K": {"300 K": 2, "600 K": 10, "900 K": 4}, "undoped_seebeck_coefficient_with_scattering_by_density_of_states_microvolt_per_K": {"300 K": -26, "600 K": -32, "900 K": -5}, "undoped_seebeck_coefficient_by_axis_microvolt_per_K": {"best conducting": {"300 K": -337, "600 K": -196, "900 K": -161}, "second": {"300 K": 379, "600 K": 224, "900 K": 148}, "third": {"300 K": 49, "600 K": 66, "900 K": 71}}, "undoped_conductivity_over_relaxation_time_1e18_per_ohm_m_s": {"300 K": 0.0053, "600 K": 0.22, "900 K": 1.1}, "undoped_conductivity_over_relaxation_time_by_axis_1e18_per_ohm_m_s": {"best conducting": {"300 K": 0.0066, "600 K": 0.28, "900 K": 1.3}, "second": {"300 K": 0.0055, "600 K": 0.23, "900 K": 1.1}, "third": {"300 K": 0.0038, "600 K": 0.17, "900 K": 0.8}}, "undoped_carriers_of_each_sign_per_cm3": {"300 K": 3.2e+16, "600 K": 1.5e+18, "900 K": 8e+18}, "fermi_level_below_the_valence_band_top_eV": {"300 K": [-0.05, 0.02, 0.15, 0.49], "600 K": [-0.12, -0.04, 0.13, 0.47], "900 K": [-0.13, -0.09, 0.09, 0.43]}, "conductivity_mass_in_electron_masses": {"300 K": [0.35, 0.36, 0.38, 0.59], "600 K": [0.37, 0.38, 0.4, 0.63], "900 K": [0.41, 0.41, 0.44, 0.68]}, "seebeck_mass_in_electron_masses": {"300 K": [0.46, 0.49, 0.58, 0.84], "600 K": [0.55, 0.55, 0.59, 0.88], "900 K": [0.6, 0.6, 0.63, 0.88]}, "highest_power_factor_over_relaxation_time_1e10_W_per_m_K2_s": {"300 K": 4.9, "600 K": 14, "900 K": 25}, "doping_at_that_power_factor_per_cm3": {"300 K": 5e+19, "600 K": 1e+20, "900 K": 3e+20}, "seebeck_coefficient_at_that_power_factor_microvolt_per_K": {"300 K": 110, "600 K": 130, "900 K": 121}, "gap_of_these_bands_eV": 0.28}, "ground_state": {"method": "r²SCAN+rVV10", "program": "dft", "energy_above_hull_meV_per_atom": 36, "magnetic_order": "none"}, "notes_on_the_results": {"notes": ["The bands are r²SCAN's, corrected by a fit to HSE06's own levels at 39 k-points. Near the edges the fit misses a point that is left out of it by about 5 meV, on average.", "The bands have a gap of 0.28 eV, against an overlap of 0.04 eV in r²SCAN with spin–orbit coupling. HSE06 was made self-consistent on a thin k-mesh, which can widen a narrow gap by about 0.05 eV.", "Within 0.3 eV of their top, the valence bands have maxima at the zone-boundary point k = (0.5, 0, −0.5) (one valley) and at the zone-boundary point k = (0.5, 0, −0.5) (one valley, 0.07 eV lower). Here k is in the reciprocal axes of the conventional cell. Valleys with a barrier of under 15 meV between them count as one.", "If the real crystal has a gap, even HSE06 may leave it too narrow or closed, since the structure was relaxed without one, which can move the bonds that set it.", "The undoped crystal's own electrons and holes change the coefficient by 10 μV/K or more up to 10¹⁹ per cm³ at 600 K and up to 10¹⁹ at 900 K, and the second set's often at heavier doping and lower temperature too. Those values hang on the gap, and on giving electrons and holes the same relaxation time.", "The undoped values hang on the gap, and the coefficient above all on the assumption that electrons and holes have the same relaxation time. At 300, 600 and 900 K the two sets disagree even in its sign, so the bands alone don't settle it. At 300 K they hold only for a perfect crystal, since a real one's defects can outnumber so few carriers."]}, "run_times": {"this_property": ["r²SCAN single point, 2 runs (12 atoms): 9 s (45 k-points) and 44 s (300 k-points) on 4 vCPUs (Intel Xeon 6975P-C).", "r²SCAN single point with band energies, 2 runs (12 atoms, 160 k-points): 22 s (bands at 10 k-points) and 40 s (bands at 248 k-points) on 4 vCPUs (AMD EPYC).", "r²SCAN+SOC single point with band energies, 6 runs (12 atoms, 192 k-points): from 71 s (bands at 9 k-points) to 2.5 min (bands at 71 k-points) on 16 vCPUs (Intel Xeon), summing to 12 min.", "Gaussian-process model of a hybrid's correction to the bands, 3 runs: 1 to 2 s each on 4 vCPUs (AMD EPYC), summing to 4 s.", "HSE06+SOC single point with band energies, 4 runs (12 atoms, 16 k-points, light settings): from 72 s (bands at 6 k-points) to 4.2 min (bands at 9 k-points) on 32 vCPUs (Intel Xeon), summing to 8.9 min.", "BoltzTraP2, band interpolation and Boltzmann transport (12 atoms, 6 bands, 245 irreducible k-points): 5 s on 4 vCPUs (AMD EPYC).", "BoltzTraP2, band interpolation and search for valleys (12 atoms, 6 bands, 245 irreducible k-points): 4 s on 4 vCPUs (AMD EPYC).", "Together these used 8.0 vCPU-hours."]}}